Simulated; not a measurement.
{"formula": "Tl2SnS3", "space_group": "C2/m", "property": "relaxed structure and ground state", "method": {"name": "PBE+D3", "program": "dft", "in_general": "The crystal is relaxed with density functional theory in a plane-wave PAW code, using PBE+D3, with spin. That is PBE, a GGA functional, with the D3(BJ) correction for dispersion forces. DFT starts from a learned potential's guess (PET-MAD or PET-OMat) where that lies near the starting structure, and from the starting structure too where the guess goes far. A few collinear magnetic orders are tried wherever a moment survives, and the relaxation keeps the starting symmetry unless such an order lowers it. All this is at 0 K, for perfectly ordered crystals, without zero-point energy, spin–orbit coupling or a Hubbard U.", "caveats": ["Spin–orbit coupling, which is left out, may narrow or close this gap. In our tests on 202 insulators with thallium, pooled over methods from PBE and r²SCAN to hybrids and G₀W₀, it took 0.15 eV off the gap in the median, and up to 1.0."]}, "caution": "Some of these results are doubtful; see the notes after them.", "values": {"volume_Å3_per_atom": 28.11, "density_g_per_cm3": 6.14, "formation_energy_eV_per_atom": -0.425, "band_gap_eV": 0.94, "least_direct_gap_eV": 0.94, "magnetic_order": "none"}, "structure": {"cell": {"a": 23.278, "b": 3.901, "c": 7.461, "beta": 95.39}, "sites": [["Tl", "4i", 0.0074, 0, 0.2539], ["Tl", "4i", 0.1653, 0, 0.8012], ["Sn", "4i", 0.3522, 0, 0.709], ["S", "4i", 0.2142, 0, 0.3032], ["S", "4i", 0.4114, 0, 0.4658], ["S", "4i", 0.4154, 0, 0.9797]], "relaxed_in": "PBE+D3", "starting_structure": "a measured one from the Crystallography Open Database", "before_relaxation": {"space_group": "C2/m", "cell": {"a": 23.052, "b": 3.837, "c": 7.386, "beta": 94.04}, "sites": [["Tl", "4i", 0.0059, 0, 0.2525], ["Tl", "4i", 0.1636, 0, 0.7875], ["Sn", "4i", 0.3509, 0, 0.7188], ["S", "4i", 0.2141, 0, 0.288], ["S", "4i", 0.4106, 0, 0.472], ["S", "4i", 0.413, 0, 0.9884]]}}, "measured": ["Measured at an unlisted temperature: a = 23.052 Å, b = 3.837 Å, c = 7.386 Å and β = 94.04° (Monatshefte für Chemie 115, 1133, 1984; COD 1540278). The relaxed volume is 3.5% larger. In the measured cell, the relaxed fractional coordinates put every atom within 0.12 Å of its measured place."], "notes_on_the_results": {"notes": ["Relaxed Tl₂SnS₃: space group C2/m, 12 atoms in the primitive cell, 28.11 Å³ per atom, 6.14 g/cm³", "Neighbours: Tl1 has 8 S at 3.27 to 3.46 Å and 2 Tl at 3.72 and 3.77 Å [TlS₈ cube]. Tl2 has 7 S at 3.21 to 3.81 Å [1 more S at 3.99 Å]. Sn has 4 S (2 at 2.38 and 2 at 2.49 Å) [SnS₄ tetrahedron, angles 103 to 112°]. S1 has 2 Sn at 2.49 Å (103° apart) and 3 Tl (2 at 3.56 and 1 at 3.81 Å). S2 has 1 Sn at 2.38 Å and 6 Tl (2 at 3.21, 2 at 3.32 and 2 at 3.46 Å). S3 has 1 Sn at 2.38 Å and 6 Tl (2 at 3.25, 2 at 3.27 and 2 at 3.43 Å). The shortest Tl–Sn distance is 3.79 Å and Sn–Sn 3.90 Å.", "Formation energy: −0.425 eV per atom, from hcp Tl (space group P6_3/mmc), white Sn (space group I4_1/amd; PBE+D3 puts this form 49 meV per atom lower than grey Sn) and orthorhombic S₈ (space group Fddd).", "D3's coefficients for Tl aren't steady in this crystal. As its lengths go from 85% to 102%, their change moves D3's energy by 28 meV per atom, by the program s-dftd3. In our tests of HSE06+D3, crystals in which it moved by over 8 meV per atom typically came out 2% larger in volume than in r²SCAN+rVV10, and others 3% smaller. So this cell and its energy may be false.", "Magnetism: no moments survive from a start with parallel spins.", "Band gap (PBE+D3): 0.94 eV, direct, at Γ. Spin–orbit coupling, which is left out, may narrow or close this gap. In our tests on 202 insulators with thallium, pooled over methods from PBE and r²SCAN to hybrids and G₀W₀, it took 0.15 eV off the gap in the median, and up to 1.0."], "on_the_method": {"caveats": ["D3's coefficients for Tl aren't steady in this crystal. As its lengths go from 85% to 102%, their change moves D3's energy by 28 meV per atom, by the program s-dftd3. In our tests of HSE06+D3, crystals in which it moved by over 8 meV per atom typically came out 2% larger in volume than in r²SCAN+rVV10, and others 3% smaller. So this cell and its energy may be false.", "D3's coefficients change steeply with this crystal's size, which may have given it a false cell, energy, modulus or magnetic order."]}}, "run_times": {"this_calculation": ["PBE+D3 single point (12 atoms, 36 k-points, spin-polarised): 9 s on 4 vCPUs (AMD EPYC).", "PBE+D3 relaxation, 2 runs (12 atoms): 5 s (120 k-points, 3 steps) and 13 s (60 k-points, 11 steps) on 16 vCPUs (AMD EPYC).", "PBE+D3 single point with band energies (12 atoms, 80 k-points, bands at 132 k-points): 11 s on 16 vCPUs (AMD EPYC).", "PBE+D3 single point with band energies (12 atoms, 80 k-points, bands at 28 k-points): 8 s on 4 vCPUs (AMD EPYC).", "s-dftd3, D3 dispersion energies at several volumes (12 atoms): 1 s on 4 vCPUs (AMD EPYC).", "Together these used 8.9 vCPU-minutes."]}}